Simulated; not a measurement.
{"property": "adsorption energy", "adsorbate": "CoCp2", "adsorbate_name": "bis(cyclopentadienyl)cobalt", "adsorbate_formula": "C10H10Co", "surface": "bare Cu(111)", "series": ["Adsorption of compounds of Co on bare Cu(111), changing the ligands", "Adsorption of the compounds MCp2 on bare Cu(111), changing the central atom M", "Adsorption of CoCp2 on the close-packed faces of bare metals, changing the metal", "Adsorption of CoCp2 on the metals, nitrides and oxides that meet in selective deposition, changing the surface"], "definition": "The energy of the slab with one adsorbate, less those of the relaxed clean slab and the free adsorbate, so that a negative one means binding. It has no zero-point, thermal or spin–orbit term.", "method": "Plane-wave PAW DFT, with a dipole correction and Gaussian smearing of 0.2 eV, extrapolated to none. r²SCAN+rVV10 relaxed the slabs at a cutoff of 570 eV with a shifted 2×2 mesh, and their energies are single points with a shifted 4×4 mesh. rev-vdW-DF2 and vdW-DF2 each relaxed the lowest structure and its references again, with no search of its own (so a looser form may be lower in it) and with the slab scaled to its own lattice, at 510 eV (570 for vdW-DF2). The free adsorbate is in a box, at Γ with 0.01 eV of smearing, relaxed from a conformer that the learned potential OrbMol chose. The DFT code's cutoffs are the middle of a smooth edge, and its single points have its search for lower electronic states. Its runs with the adsorbate are spin-polarised, with a free moment.", "slab": "The slab was cut from the bulk crystal, with 4 atomic layers. The lowest 2 are held at the bulk's places. Its cell has 64 Cu, and one adsorbate on one side, which is 1.14 per nm².", "search": "The learned potential PET-MAD with D3 and another learned potential proposed poses from 240 starts and 48 further moves. DFT took a few steps in 13 trials, and went on to relax 3. The search was for the whole molecule, and didn't look for its reactions, whose products may lie much lower. A further search with PET-MAD, from 80 more starts, let the molecule's ligands slip on its metal, and DFT's trials include its best whole poses. Starts were put in contact, so a barrier may lie between the gas and a structure here.", "known_errors": "Against 16 measured energies of NH₃ and small organic molecules on Cu, Ag, Au and Pt, r²SCAN+rVV10 failed our check. It missed them by 0.22 eV on average (31% of their mean), always binding too strongly, and changes between like cases by 0.22 eV (42%). The other methods' errors in the energies were 11% in rev-vdW-DF2, 34% in vdW-DF2 and 55% in RPBE (4 cases). None of those adsorbates had Co. Against the RPA on its own structures, on Cu, Ru, Mo and TiN, r²SCAN+rVV10 bound molecules more strongly by 0.42 eV on average (44%, in 38 cases), and atoms and radicals by 0.45 eV (12%, in 17). rev-vdW-DF2 did so by 21% and 13%. In 70 random cases, two searches that were at least as thorough as this one differed by over 0.05 eV in five (by up to 1.2 eV, or about 50%), and in a sixth only one of them found a minimum with the molecule whole. So a lower structure is missed in a few per cent or more. In 25 cases, 1.3 to 2 times the area moved the energy by 0.02 eV on average (1%), and 0.19 at most. On ten metallic faces two more held layers moved CO's and O's energies by 0.06 eV on average (2%), and by 0.13 at most.", "adsorption_energy_eV": {"r²SCAN+rVV10": -1.11, "rev-vdW-DF2": -1.06, "vdW-DF2": -0.72}, "agreement": "The 3 functionals agree on the sign. They span 0.39 eV, or 35% of r²SCAN+rVV10's value.", "log10_of_the_desorption_rate_per_s": {"about": "Only an estimate, which takes the binding energy for the barrier. Its prefactor of 1e16 per second is assumed, and could be off by two or three powers of ten. Each 0.1 eV of error in the energy is about another, and r²SCAN+rVV10 mostly binds too strongly, so the true rate is probably higher, and may lie outside the range. A reaction may come first.", "150 °C": {"r²SCAN+rVV10": 3, "range_over_the_functionals": [3, 7]}, "300 °C": {"r²SCAN+rVV10": 6, "range_over_the_functionals": [6, 10]}}, "in_r²SCAN+rVV10": {"geometry": {"about": "A bond here is a distance within 0.4 Å of the sum of two covalent radii, or 0.3 Å with H.", "binding": "No atom of it is within bonding distance of the surface, and it has no ordinary hydrogen bond.", "pair_that_comes_nearest_to_a_bond_ang": {"adsorbate C to surface Cu": 2.83}, "height_of_its_lowest_C_over_the_outermost_Cu_ang": 2.78, "its_most_changed_bonds_free_and_adsorbed_ang": {"Co–C": [[2.123, 2.067], [2.109, 2.053], [2.123, 2.068], [2.11, 2.055]], "C–C": [[1.405, 1.424], [1.405, 1.421], [1.442, 1.426], [1.414, 1.43]]}, "largest_move_in_the_slab_but_for_H_ang": {"Cu": 0.02}, "shortest_distance_to_its_periodic_images_ang": 5.73}, "parts_of_the_energy_eV": {"straining_the_slab": 0.01, "straining_the_adsorbate": 0.08, "between_its_periodic_images_without_the_slab": -0.01, "joining_the_two_in_those_shapes": -1.19}, "rVV10's_term_within_the_whole_eV": -0.54, "bader_charges_e": {"net_on_the_adsorbate's_atoms": 0.29}, "dipole_of_the_free_adsorbate_debye": 0.04, "work_function_clean_and_covered_eV": [4.93, 2.92], "d_band_centre_of_the_clean_site_from_the_fermi_level_eV": {"Cu": -2.6}, "moments_muB": {"free_adsorbate": 1.0, "clean_slab": 0.0, "slab_with_the_adsorbate": 0.54, "of_which_on_the_adsorbate_by_hirshfeld": 0.5}, "other_relaxed_structures": [{"binding": "No atom of it is within bonding distance of the surface, and it has no ordinary hydrogen bond.", "energy_from_the_same_zero_eV": -1.05}], "structure": {"about": "In Å, from the slab's nearest atom, with z along the outward normal.", "cell_ang": [[10.07, 0.0, 0.0], [-5.035, 8.721, 0.0], [0.0, 0.0, 27.0]], "adsorbate": ["Co -1.31 0.71 4.47", "C -1.47 -0.51 6.12", "C -2.50 0.47 6.12", "C -1.88 1.76 6.14", "C -0.47 1.57 6.15", "C -0.22 0.17 6.11", "H -1.61 -1.58 6.08", "H -3.56 0.28 6.09", "H -2.40 2.70 6.12", "H 0.27 2.35 6.13", "H 0.75 -0.30 6.07", "C -2.50 0.50 2.80", "C -1.88 1.80 2.82", "C -0.47 1.62 2.80", "C -0.21 0.21 2.81", "C -1.47 -0.48 2.78", "H -3.56 0.30 2.83", "H -2.40 2.74 2.86", "H 0.27 2.40 2.83", "H 0.76 -0.25 2.84", "H -1.60 -1.55 2.79"], "nearest_atoms_of_the_slab": ["Cu 0.00 0.00 0.00", "Cu -2.55 0.00 0.01", "Cu -1.27 -2.18 -0.01", "Cu -1.27 2.21 0.00", "Cu 1.25 2.19 -0.01", "Cu -5.06 0.01 0.00", "Cu -3.80 2.20 -0.01", "Cu -2.54 4.38 0.01", "Cu 2.51 0.01 0.00", "Cu 1.25 -2.18 0.00", "Cu -0.01 4.38 0.01", "Cu -3.80 -2.18 0.00"]}}, "as_the_other_functionals_relaxed_it": {"rev-vdW-DF2": {"lattice_longer_by_percent": 1.3, "distance_from_its_C_to_Cu_ang": 2.88}, "vdW-DF2": {"lattice_longer_by_percent": 5.4, "distance_from_its_C_to_Cu_ang": 3.29}}, "orbital_levels_from_the_vacuum_eV": {"about": "An empty level within 1.2 eV of the vacuum is left out.", "r²SCAN+rVV10": {"free_adsorbate": {"highest_filled": -3.04, "lowest_empty": -2.17}}}, "runs_below": "They are those on the slab with its adsorbate, and any that ran out of memory. The references' had like inputs, and are left out with their warnings. The first steps were stopped after six on purpose, which the DFT code can call a failure.", "run_times": ["relaxations with a learned potential, and not DFT (85 atoms): 27 s on one shared H100.", "search for poses with the learned potential PET-MAD-S 1.6.0 and D3, 2 runs (85 atoms): 931 to 1,318 s each on 16 vCPUs (AMD EPYC, Intel Xeon).", "r²SCAN+rVV10 first steps from several poses in the DFT code, 4 runs (85 atoms): 721 to 3,116 s each on 8 vCPUs (AMD EPYC, Intel Xeon).", "r²SCAN+rVV10 relaxation, 5 runs (85 atoms): 734 to 3,893 s each on 8 vCPUs (AMD EPYC, Intel Xeon).", "r²SCAN+rVV10 single point, 3 runs (85 atoms): 259 to 500 s each on 32 vCPUs (AMD EPYC).", "rev-vdW-DF2 relaxation (85 atoms): 702 s on 8 vCPUs (AMD EPYC).", "rev-vdW-DF2 single point (85 atoms): 132 s on 16 vCPUs (AMD EPYC).", "vdW-DF2 relaxation (85 atoms): 594 s on 8 vCPUs (AMD EPYC).", "vdW-DF2 single point (85 atoms): 283 s on 32 vCPUs (AMD EPYC)."]}